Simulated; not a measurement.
{"series": "A film of tetragonal (P4mm) PbTiO₃ (001), 17 cation planes thick, ending in TiO₂, at the polar bulk's lattice, between two like electrodes, with Al in place of all the outermost cations at the top face", "what_changes": "both electrodes", "about": "These values are gathered from the members' own records, and the series may have further members that aren't given here. A pair of members is compared in the methods that have both. The methods disagree on it if two put it in opposite orders, each by more than any stated margin, and it's otherwise too close to tell if one is within that margin. Signs are counted likewise. A percentage is null where the mean size is within the margin. Agreement between methods doesn't show that they're right.", "quantities": [{"quantity": "the electron barrier at the top electrode, with the polarisation pointing towards it, with HSE06's band edges, in eV", "methods_and_checks": ["Each is a shorted, periodic stack at 0 K, relaxed in r²SCAN+rVV10 in VASP from one domain, with interfaces that the learned potential PET-MAD proposed. The other methods are single points on that structure. The electrodes are strained onto the film, by amounts and in cells that can differ between members. An alloy is one ordered arrangement. A stack with an electrode of pure Fe, Co or Ni has collinear spin, and any other has no spin, even if it's magnetic. A barrier is the distance from the Fermi level to the film's band edge, extrapolated to its outermost cations along the straight line of the electrostatic potential at its middle's atoms, whose slope is the field. In a polar (001) fluorite that line is fitted with a tail from each face, which falls to 31% a plane, so its field is the one that the middle would have without the faces' distortions. The values with HSE06's edges are r²SCAN+rVV10's, moved by HSE06's shift of the edge in the film's bulk, so for one bulk their changes are r²SCAN+rVV10's own. These ideal interfaces miss our marks against measured ones, which are rough, oxidised and full of defects. Our 52 barriers with HSE06's edges are a mean of 0.6 eV (28%) off, counting three that we couldn't calculate as wholly wrong, and their changes between electrodes 0.47 eV (94%), with 71% of signs right. In GaN the Fermi level always came out too near the valence band, by up to 1.2 eV. In our own tests, HSE06 in the whole stack differed from its edges alone by a mean of 0.15 eV, and by up to 0.7 (25%). An electrode twice as thick moved two stacks' barriers by up to 0.07 eV (3%), and Quantum ESPRESSO matched VASP's PBEsol barriers to a mean of 0.01 eV (under 1%). Faces of nearly the same energy can have very different barriers, and the search can miss a lower one. Between HfO₂, Hf₀.₅Zr₀.₅O₂ and ZrO₂ on one electrode, beyond the usual shift between those films, 30% of the barriers differed by over 0.25 eV (14% of their mean), and the worst by 2.5 eV, which can reverse the change on switching. So such a difference may come from the face that was found, and not from the film or electrode."], "members": [{"member": "Pt(001)", "note": "Its cell has 15 Å², with an electrode strained by up to 1%. Polarised downwards: Its polarisation reversed. The film is reconstructed at both faces, which can move a barrier by several tenths of an eV. It has doubts on the k-mesh and a band edge that may pin a lower method. "}, {"member": "SrO-ended SrRuO₃(001)", "note": "Its cell has 15 Å², with an electrode strained by up to 1%. Polarised downwards: Its polarisation reversed. The film is reconstructed at both faces, which can move a barrier by several tenths of an eV. It has doubts on spin and carriers that may spill into the film in r²SCAN+rVV10. ", "HSE06's edges on r²SCAN+rVV10's line-up": 1.64}]}, {"quantity": "the electron barrier at the top electrode, with the polarisation pointing towards it, in eV", "methods_and_checks": ["Each is a shorted, periodic stack at 0 K, relaxed in r²SCAN+rVV10 in VASP from one domain, with interfaces that the learned potential PET-MAD proposed. The other methods are single points on that structure. The electrodes are strained onto the film, by amounts and in cells that can differ between members. An alloy is one ordered arrangement. A stack with an electrode of pure Fe, Co or Ni has collinear spin, and any other has no spin, even if it's magnetic. A barrier is the distance from the Fermi level to the film's band edge, extrapolated to its outermost cations along the straight line of the electrostatic potential at its middle's atoms, whose slope is the field. In a polar (001) fluorite that line is fitted with a tail from each face, which falls to 31% a plane, so its field is the one that the middle would have without the faces' distortions. These ideal interfaces miss our marks against measured ones, which are rough, oxidised and full of defects. Our 52 barriers with HSE06's edges are a mean of 0.6 eV (28%) off, counting three that we couldn't calculate as wholly wrong, and their changes between electrodes 0.47 eV (94%), with 71% of signs right. In GaN the Fermi level always came out too near the valence band, by up to 1.2 eV. In our own tests, HSE06 in the whole stack differed from its edges alone by a mean of 0.15 eV, and by up to 0.7 (25%). An electrode twice as thick moved two stacks' barriers by up to 0.07 eV (3%), and Quantum ESPRESSO matched VASP's PBEsol barriers to a mean of 0.01 eV (under 1%). Faces of nearly the same energy can have very different barriers, and the search can miss a lower one. Between HfO₂, Hf₀.₅Zr₀.₅O₂ and ZrO₂ on one electrode, beyond the usual shift between those films, 30% of the barriers differed by over 0.25 eV (14% of their mean), and the worst by 2.5 eV, which can reverse the change on switching. So such a difference may come from the face that was found, and not from the film or electrode."], "members": [{"member": "Pt(001)", "note": "Its cell has 15 Å², with an electrode strained by up to 1%. Polarised downwards: Its polarisation reversed. The film is reconstructed at both faces, which can move a barrier by several tenths of an eV. It has doubts on the k-mesh and a band edge that may pin a lower method. ", "r²SCAN+rVV10": -0.13, "PBEsol": -0.16, "LDA": -0.17, "RPBE": -0.16, "TASK": -0.1}, {"member": "SrO-ended SrRuO₃(001)", "note": "Its cell has 15 Å², with an electrode strained by up to 1%. Polarised downwards: Its polarisation reversed. The film is reconstructed at both faces, which can move a barrier by several tenths of an eV. It has doubts on spin and carriers that may spill into the film in r²SCAN+rVV10. ", "r²SCAN+rVV10": 1.11, "PBEsol": 0.75, "LDA": 0.69, "RPBE": 0.8, "TASK": 1.31}], "agreement": {"margin": 0.05, "all methods": {"on_each_member's_sign": {"agree": 2, "disagree": 0}, "on_each_pair's_order": {"disagree": 0}}, "PBEsol against r²SCAN+rVV10": {"on_each_member's_sign": {"agree": 2, "disagree": 0}, "on_each_pair's_order": {"disagree": 0}, "mean_difference": -0.195, "mean_absolute_difference_as_percent_of_the_mean_size": 31.5, "mean_absolute_difference_in_changes_between_members_as_percent_of_their_mean_size": 26.6}, "LDA against r²SCAN+rVV10": {"on_each_member's_sign": {"agree": 2, "disagree": 0}, "on_each_pair's_order": {"disagree": 0}, "mean_difference": -0.23, "mean_absolute_difference_as_percent_of_the_mean_size": 37.1, "mean_absolute_difference_in_changes_between_members_as_percent_of_their_mean_size": 30.6}, "RPBE against r²SCAN+rVV10": {"on_each_member's_sign": {"agree": 2, "disagree": 0}, "on_each_pair's_order": {"disagree": 0}, "mean_difference": -0.17, "mean_absolute_difference_as_percent_of_the_mean_size": 27.4, "mean_absolute_difference_in_changes_between_members_as_percent_of_their_mean_size": 22.6}, "TASK against r²SCAN+rVV10": {"on_each_member's_sign": {"agree": 2, "disagree": 0}, "on_each_pair's_order": {"disagree": 0}, "mean_difference": 0.115, "mean_absolute_difference_as_percent_of_the_mean_size": 18.5, "mean_absolute_difference_in_changes_between_members_as_percent_of_their_mean_size": 13.7}}}, {"quantity": "the upward polarisation in the film's middle, as a share of the bulk's at the same strain, after relaxing from the upward state", "methods_and_checks": ["Each is a shorted, periodic stack at 0 K, relaxed in r²SCAN+rVV10 in VASP from one domain, with interfaces that the learned potential PET-MAD proposed. The other methods are single points on that structure. The electrodes are strained onto the film, by amounts and in cells that can differ between members. An alloy is one ordered arrangement. A stack with an electrode of pure Fe, Co or Ni has collinear spin, and any other has no spin, even if it's magnetic. The barriers' changes on switching also miss our mark. Eight are a mean of 0.7 eV (130%) from measured ones, which is worse than guessing no change. SrRuO₃'s screening length on BaTiO₃ is 2.1 and 3.4 times two measured ones. An electrode twice as thick moved two stacks' changes by 0.05 eV (14 and 10%). Faces of nearly the same energy can have very different barriers, and the search can miss a lower one. Between HfO₂, Hf₀.₅Zr₀.₅O₂ and ZrO₂ on one electrode, beyond the usual shift between those films, 30% of the barriers differed by over 0.25 eV (14% of their mean), and the worst by 2.5 eV, which can reverse the change on switching. So such a difference may come from the face that was found, and not from the film or electrode."], "members": [{"member": "Pt(001)", "note": "Its cell has 15 Å², with an electrode strained by up to 1%. Polarised downwards: Its polarisation reversed. The film is reconstructed at both faces, which can move a barrier by several tenths of an eV. It has doubts on the k-mesh and a band edge that may pin a lower method. ", "r²SCAN+rVV10": 0.86}, {"member": "SrO-ended SrRuO₃(001)", "note": "Its cell has 15 Å², with an electrode strained by up to 1%. Polarised downwards: Its polarisation reversed. The film is reconstructed at both faces, which can move a barrier by several tenths of an eV. It has doubts on spin and carriers that may spill into the film in r²SCAN+rVV10. ", "r²SCAN+rVV10": 0.85}]}, {"quantity": "the downward polarisation in the film's middle, as a share of the bulk's at the same strain, after relaxing from the downward state", "methods_and_checks": ["Each is a shorted, periodic stack at 0 K, relaxed in r²SCAN+rVV10 in VASP from one domain, with interfaces that the learned potential PET-MAD proposed. The other methods are single points on that structure. The electrodes are strained onto the film, by amounts and in cells that can differ between members. An alloy is one ordered arrangement. A stack with an electrode of pure Fe, Co or Ni has collinear spin, and any other has no spin, even if it's magnetic. The barriers' changes on switching also miss our mark. Eight are a mean of 0.7 eV (130%) from measured ones, which is worse than guessing no change. SrRuO₃'s screening length on BaTiO₃ is 2.1 and 3.4 times two measured ones. An electrode twice as thick moved two stacks' changes by 0.05 eV (14 and 10%). Faces of nearly the same energy can have very different barriers, and the search can miss a lower one. Between HfO₂, Hf₀.₅Zr₀.₅O₂ and ZrO₂ on one electrode, beyond the usual shift between those films, 30% of the barriers differed by over 0.25 eV (14% of their mean), and the worst by 2.5 eV, which can reverse the change on switching. So such a difference may come from the face that was found, and not from the film or electrode."], "members": [{"member": "Pt(001)", "note": "Its cell has 15 Å², with an electrode strained by up to 1%. Polarised downwards: Its polarisation reversed. The film is reconstructed at both faces, which can move a barrier by several tenths of an eV. It has doubts on the k-mesh and a band edge that may pin a lower method. ", "r²SCAN+rVV10": -0.84}, {"member": "SrO-ended SrRuO₃(001)", "note": "Its cell has 15 Å², with an electrode strained by up to 1%. Polarised downwards: Its polarisation reversed. The film is reconstructed at both faces, which can move a barrier by several tenths of an eV. It has doubts on spin and carriers that may spill into the film in r²SCAN+rVV10. ", "r²SCAN+rVV10": -0.85}]}]}